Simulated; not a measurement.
{"formula": "Ti2Pt9Ga", "space_group": "P4/mmm", "property": "optical response and colour of a metal", "method": {"name": "r²SCAN", "program": "dft", "known_error": "In our tests on 21 metals, its reflectance near 633 nm missed the measured one by 4 percentage points in the median, but by 19 to 28 in copper, TiN and AuAl₂, and in an earlier test by 38 in VN."}, "notes": ["The spectrum is that of independent particles, without local fields or spin–orbit coupling. The free electrons' damping isn't calculated, but taken as 0.1 eV. The transitions between bands are smeared by 0.1 eV, and their lifetimes, which would smooth peaks and dips, are left out.", "A reflectance is a flat surface's at normal incidence, and the colour is that of its mirror reflection in daylight. They and ε are means over polarisations. The film is free-standing and has that mean ε, and the sunlight is AM1.5G. The sphere is far smaller than the wavelength, and a value for a range is a mean over photon energy.", "The lowest plasmon is taken as the first energy at which ε₁ rises through zero with an ε₂ under 2, or under 5 if that zero is sharp."], "values": {"unscreened_plasma_energy_of_free_electrons_eV": 2.89, "polarisation_of_plasmon_and_onset": "none, as they are those of the mean ε", "lowest_plasmon_eV": null, "interband_onset_eV": null, "reflectance_percent": {"450 nm": 63, "550 nm": 63, "633 nm": 60, "650 nm": 59}, "permittivity_at_633_nm": {"ε1": 17, "ε2": 39}, "interband_ε2": {"0.5 eV": 19, "0.75 eV": 36, "1 eV": 47, "1.25 eV": 39, "1.5 eV": 34, "2 eV": 40, "3 eV": 27, "5 eV": 7.1}, "colour_CIELAB": {"L*": 83, "a*": -2, "b*": -1, "C*": 2}, "sunlight_absorbed_by_an_opaque_piece_percent": 39, "daylight_through_a_10_nm_film_percent": 9, "width_of_hyperbolic_range_eV": 0.0, "absorption_of_a_small_sphere_in_water_um2_per_um3": {"400 to 700 nm": 7.1, "700 to 1350 nm": 2.7}, "mean_interband_ε2_from_800_to_2500_nm": 37}, "structure": {"cell": {"a": 3.917, "c": 11.746}, "sites": [["Ti", "2g", 0, 0, 0.3303], ["Pt", "1c", 0.5, 0.5, 0], ["Pt", "2e", 0, 0.5, 0.5], ["Pt", "2h", 0.5, 0.5, 0.3346], ["Pt", "4i", 0, 0.5, 0.1703], ["Ga", "1a", 0, 0, 0]], "relaxed_in": "r²SCAN", "starting_structure": "a calculated one from the Alexandria database"}, "ground_state": {"method": "r²SCAN", "program": "dft", "energy_above_hull_meV_per_atom": 0, "magnetic_order": "none"}, "notes_on_the_results": {"notes": ["The mean ε₁ first rises through zero at 0.36 eV, but with an ε₂ of 32 that is too damped to count as a plasmon. The mean ε has no plasmon up to 24 eV.", "Up to 8 eV, the mean ε₂ of the transitions between bands has local peaks of 48 at 1.0 eV and 43 at 2.3 eV. It is already over 1 at 0.3 eV, the lowest energy that is looked at, so no onset is given.", "The absorption of a small sphere of it in water has no strong, clear peak between 0.5 and 5 eV, but rises to 75 μm² per μm³ by 5 eV. The sphere's plasmon needs ε₁ near −3.5 and a small ε₂.", "From 2.41 eV to 2.48 eV, ε₁ is negative for one polarisation and positive for another. But to count as hyperbolic it has to be larger in size than ε₂ in both, and no such range is 0.05 eV wide. Within that stretch it comes nearest at 2.43 eV, where ε is −1.5 + 43i across c and 1.3 + 38i along c."]}, "run_times": {"this_property": ["r²SCAN single point with independent-particle optics (12 atoms, 324 k-points, 162-point k-mesh for the optics, 211 bands, k·p interpolation between the k-points): 3.4 min on 4 vCPUs (AMD EPYC)."]}}